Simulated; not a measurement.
{"formula": "Cu3Au8", "space_group": "C2/m", "property": "plasma frequency and Fermi velocity", "method": {"name": "r²SCAN", "program": "The DFT code and BoltzTraP2 26.3.1", "known_error": "In our tests on 28 metals, its plasma frequencies missed the measured ones by 13% in the median and were mostly too high, most of all in the magnets Fe and FeSn, at 1.7 and 2.6 times the measured."}, "notes": ["BoltzTraP2 interpolated the bands from 2452 irreducible k-points. The sums over the Fermi surface are at 300 K, without spin–orbit coupling. The plasma frequency is Drude's, unscreened. All electrons are taken to have one mean free path λ, which isn't calculated. Correlations that make electrons heavier are left out."], "structure": {"cell": {"a": 9.19, "b": 3.79, "c": 10.549, "beta": 106.18}, "sites": [["Cu", "2a", 0, 0, 0], ["Cu", "4i", 0.0895, 0, 0.6326], ["Au", "4i", 0.1917, 0, 0.2773], ["Au", "4i", 0.2819, 0, 0.9129], ["Au", "4i", 0.3718, 0, 0.5449], ["Au", "4i", 0.4556, 0, 0.1842]], "relaxed_in": "r²SCAN", "starting_structure": "a calculated one from the Alexandria database"}, "values": {"plasma_frequency_eV": 7.73, "rms_fermi_velocity_1e5_m_per_s": 11.6, "resistivity_times_mean_free_path_1e-16_ohm_m2": 9.77, "lowest_plasma_frequency_eV": 7.15, "highest_plasma_frequency_eV": 8.05, "resistivity_times_mean_free_path_along_best_axis_1e-16_ohm_m2": 8.95, "resistivity_times_mean_free_path_along_worst_axis_1e-16_ohm_m2": 11.4}, "ground_state": {"method": "r²SCAN", "program": "dft", "energy_above_hull_meV_per_atom": 21, "magnetic_order": "none"}, "notes_on_the_results": {"notes": ["The plasma frequency is 8.05 eV at 5° from a, 7.96 at 5° from the normal to the ab plane and 7.15 along b, with a root mean square of 7.73. On their own k-mesh, these sums have 0.27 states per eV and atom at the Fermi level.", "The resistivity times λ is 8.95 × 10⁻¹⁶ Ω m² at 10° from a, 9.34 at 10° from the normal to the ab plane and 11.4 along b, with a harmonic mean of 9.77."]}, "run_times": {"this_property": ["r²SCAN single point with band energies, 10 runs (11 atoms, 288 k-points): from 10 s (bands at 124 k-points) to 58 s (bands at 817 k-points) on 16 vCPUs, summing to 5.1 min.", "BoltzTraP2, band interpolation and Boltzmann transport, 4 runs (11 atoms, 6 bands): from 13 s (124 irreducible k-points) to 43 s (2,452 irreducible k-points) on 4 vCPUs (AMD EPYC), summing to 87 s.", "Together these used 88 vCPU-minutes."]}}